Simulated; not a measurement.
{"formula": "MnAuSb", "space_group": "F-43m", "property": "magnetic ground state among collinear orders", "method": {"name": "r²SCAN", "program": "dft", "known_error": "On metals of V to Ni other than oxides and halides in our tests, it told rightly whether a magnet has a net moment or is an antiferromagnet in 82 of 96, made strong magnets' net moments 14% too large on average, and gave moments to 13 of 22 that have no magnetic order. Its competing phases and elements may have used any of our builds. Put on one zero, their energies agreed within 0.13 meV per atom in nine of ten, but about one magnetic run in fifty ended in another state."}, "notes": ["The moments are spins alone, and a site's is that within a sphere whose radius is about 0.4 of its atom's shortest bond.", "The values with spin–orbit coupling rest on a further run, with no atom moved and the spins started along c. All the others leave it out.", "The polarisation is averaged over about 0.1 eV.", "Moments that are too large can reverse the polarisation's sign, as they do in iron.", "A crystal with this formula and space group has been made, but this one began from another, predicted structure, and needn't have the same arrangement of atoms.", "In our tests r²SCAN made most magnetic metals' net moments too large, a few by over half. A weak moment can be several times too large, and even a large one may not be real.", "r²SCAN's large moments on Mn made several metals' volumes over 5% too large in our tests."], "caution": "Some of these results are doubtful; see the notes after them.", "structure": {"cell": {"a": 6.336}, "sites": [["Mn", "4a", 0, 0, 0], ["Au", "4c", 0.25, 0.25, 0.25], ["Sb", "4d", 0.75, 0.75, 0.75]], "relaxed_in": "r²SCAN", "starting_structure": "a calculated one from the Open Quantum Materials Database"}, "values": {"magnetic_order": "ferromagnetic", "kind_of_order_is_decided_in_this_method": true, "net_moment_μB_per_formula_unit": 3.78, "magnetisation_T": 0.69, "site_moments_μB": {"Mn": 3.88, "Au": 0.04, "Sb": -0.16}, "spin_polarisation_at_fermi_level_percent": 11, "with_spin_orbit": {"sizes_of_spin_moments_μB": {"Mn": 3.88, "Sb": 0.16}, "net_spin_moment_μB_per_formula_unit": 3.79}, "without_it_on_the_same_k_points": {"sizes_of_spin_moments_μB": {"Mn": 3.88, "Sb": 0.16}, "net_spin_moment_μB_per_formula_unit": 3.79}, "list_of_orders": [{"order": "parallel spins", "energy_meV_per_magnetic_atom": 0}, {"order": "spins opposed in 1/4 of the Mn–Mn pairs at 4.48 Å and half at 6.34 Å", "energy_meV_per_magnetic_atom": 24}, {"order": "spins opposed in half of the Mn–Mn pairs at 4.48 Å and all at 6.34 Å", "energy_meV_per_magnetic_atom": 50}, {"order": "spins opposed in 2/3 of the Mn–Mn pairs at 4.48 Å and none at 6.34 Å", "energy_meV_per_magnetic_atom": 60}]}, "measured": ["Measured: ordered moment 4.2 μB (for Mn)."], "ground_state": {"method": "r²SCAN", "program": "dft", "energy_above_hull_meV_per_atom": 115}, "notes_on_the_results": {"notes": ["By their coarse meshes of k-points, the list's energies can be several meV off.", "Another structure of this formula, a measured one (COD 1510238) in space group F-43m too but with its atoms arranged differently, lies 80 meV per atom below the crystal.", "This is the lowest state found from five collinear starts. The list's distances and energies, per Mn, are from rougher runs with fewer k-points, on the structure relaxed from parallel spins. With the two compared states relaxed and with the full k-points, the best other state of short period (spins opposed in half of the pairs at 4.48 Å and all at 6.34 Å) lies 47 meV per Mn higher. An order that turns over less often, as with two layers up and two down, or unevenly, as with one spin in four, lies closer to parallel spins, at +24 meV per Mn with the full k-points, but isn't counted as the best other state. The list leaves out further states, from +71 up."]}}